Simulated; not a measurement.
{"formula": "CrNi3Pt", "space_group": "C2/m", "property": "plasma frequency and Fermi velocity", "method": {"name": "r²SCAN", "program": "The DFT code and BoltzTraP2 26.3.1", "known_error": "In our tests on 28 metals, its plasma frequencies missed the measured ones by 13% in the median and were mostly too high, most of all in the magnets Fe and FeSn, at 1.7 and 2.6 times the measured."}, "notes": ["BoltzTraP2 interpolated the bands from 3455 irreducible k-points. The sums over the Fermi surface are at 300 K, without spin–orbit coupling. The plasma frequency is Drude's, unscreened. All electrons are taken to have one mean free path λ, which isn't calculated. Correlations that make electrons heavier are left out.", "These are the figures of the magnetic order that is given, and can change much with that order.", "The remaining notes are on the crystal's structure and ground state.", "r²SCAN puts the magnetic metals Cr, Fe and Co too low in energy beside many of their compounds, so one that has been made can seem unstable, most of all where that element is among its competing phases.", "r²SCAN can give a metal moments that are too large, or that the real one lacks, and can choose the wrong order."], "caution": "The crystal's structure or ground state is in some doubt; see the notes after the results.", "structure": {"cell": {"a": 13.248, "b": 3.611, "c": 5.164, "beta": 101.21}, "sites": [["Cr", "4i", 0.0006, 0, 0.264], ["Ni", "4i", 0.2021, 0, 0.8394], ["Ni", "4i", 0.206, 0, 0.3608], ["Ni", "4i", 0.3959, 0, 0.4486], ["Pt", "4i", 0.3945, 0, 0.9475]], "relaxed_in": "r²SCAN", "starting_structure": "a calculated one from the Alexandria database"}, "values": {"plasma_frequency_eV": 3.13, "rms_fermi_velocity_1e5_m_per_s": 2.21, "resistivity_times_mean_free_path_1e-16_ohm_m2": 13.4, "lowest_plasma_frequency_eV": 2.56, "highest_plasma_frequency_eV": 3.48, "resistivity_times_mean_free_path_along_best_axis_1e-16_ohm_m2": 11.2, "resistivity_times_mean_free_path_along_worst_axis_1e-16_ohm_m2": 19.4, "spin_polarisation_of_current_percent": 20}, "ground_state": {"method": "r²SCAN", "program": "dft", "energy_above_hull_meV_per_atom": 104, "magnetic_order": "ferrimagnetic"}, "notes_on_the_results": {"notes": ["The plasma frequency is 3.48 eV at 13° from c, 3.26 along b and 2.56 at 13° from the normal to the bc plane, with a root mean square of 3.13.", "The resistivity times λ is 11.2 × 10⁻¹⁶ Ω m² at 13° from c, 12.1 along b and 19.4 at 13° from the normal to the bc plane, with a harmonic mean of 13.4.", "The mean plasma frequency is 2.42 eV for the majority spin and 1.98 eV for the minority spin, which add in squares. In these sums the two spins have 0.25 and 0.67 states per eV and atom, with root-mean-square velocities of 3.27 and 1.64 × 10⁵ m/s. With one relaxation time, the current's spin polarisation is 20%, in favour of the majority spin.", "The remaining notes are on the crystal's structure and ground state.", "In its magnetic order, a distortion shifts atoms by up to 0.02 Å, which is averaged out in the structure that is given."]}, "run_times": {"this_property": ["r²SCAN single point with band energies, 18 runs (10 atoms, 756 k-points, spin-polarised): from 58 s (bands at 329 k-points) to 4.2 min (bands at 432 k-points) on 16 vCPUs, summing to 41 min.", "BoltzTraP2, band interpolation and Boltzmann transport, 3 runs (10 atoms): from 10 s (19 bands, 205 irreducible k-points) to 17 s (20 bands, 1,318 irreducible k-points) on 4 vCPUs (AMD EPYC), summing to 38 s.", "BoltzTraP2, band interpolation and Boltzmann transport (10 atoms, 20 bands, 3,455 irreducible k-points): 73 s on 32 vCPUs (AMD EPYC).", "Together these used 12 vCPU-hours."]}}